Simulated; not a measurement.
{"formula": "Pd3Au4Bi", "space_group": "I4/mmm", "property": "plasma frequency and Fermi velocity", "method": {"name": "r²SCAN", "program": "The DFT code and BoltzTraP2 26.3.1", "known_error": "In our tests on 28 metals, its plasma frequencies missed the measured ones by 13% in the median and were mostly too high, most of all in the magnets Fe and FeSn, at 1.7 and 2.6 times the measured."}, "notes": ["BoltzTraP2 interpolated the bands from 351 irreducible k-points. The sums over the Fermi surface are at 300 K, without spin–orbit coupling. The plasma frequency is Drude's, unscreened. All electrons are taken to have one mean free path λ, which isn't calculated. Correlations that make electrons heavier are left out."], "values": {"plasma_frequency_eV": 4.77, "rms_fermi_velocity_1e5_m_per_s": 6.65, "resistivity_times_mean_free_path_1e-16_ohm_m2": 15.3, "lowest_plasma_frequency_eV": 4.51, "highest_plasma_frequency_eV": 4.89, "resistivity_times_mean_free_path_along_best_axis_1e-16_ohm_m2": 14.8, "resistivity_times_mean_free_path_along_worst_axis_1e-16_ohm_m2": 16.3}, "structure": {"cell": {"a": 4.108, "c": 16.802}, "sites": [["Pd", "2a", 0, 0, 0], ["Pd", "4e", 0, 0, 0.2497], ["Au", "8g", 0, 0.5, 0.1353], ["Bi", "2b", 0, 0, 0.5]], "relaxed_in": "r²SCAN", "starting_structure": "a calculated one from the Alexandria database"}, "ground_state": {"method": "r²SCAN", "program": "dft", "energy_above_hull_meV_per_atom": 77, "magnetic_order": "none"}, "notes_on_the_results": {"notes": ["The plasma frequency is 4.89 eV in the ab plane and 4.51 along c, with a root mean square of 4.77. On their own k-mesh, these sums have 0.35 states per eV and atom at the Fermi level.", "The resistivity times λ is 14.8 × 10⁻¹⁶ Ω m² in the ab plane and 16.3 along c, with a harmonic mean of 15.3."]}, "run_times": {"this_property": ["r²SCAN single point with band energies, 2 runs (8 atoms, 400 k-points): 16 s (bands at 60 k-points) and 26 s (bands at 157 k-points) on 4 vCPUs (AMD EPYC).", "r²SCAN single point with band energies, 3 runs (8 atoms, 400 k-points): from 16 s (bands at 351 k-points) to 21 s (bands at 320 k-points) on 16 vCPUs (AMD EPYC), summing to 56 s.", "BoltzTraP2, band interpolation and Boltzmann transport, 3 runs (8 atoms, 5 bands): from 8 s (351 irreducible k-points) to 9 s (157 irreducible k-points) on 4 vCPUs (AMD EPYC), summing to 26 s.", "Together these used 19 vCPU-minutes."]}}